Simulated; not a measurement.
{"formula": "Pd4Pt5Cu2", "space_group": "C2/m", "property": "electric field gradients and quadrupole couplings", "method": {"name": "r²SCAN", "program": "our DFT code", "known_error": "These runs use's own PAW data, which differ from the ground state's."}, "notes": ["The gradients are for atoms at rest. Vzz is the tensor's principal value of largest size. A coupling is the size of eQVzz/h, for the isotope's tabulated quadrupole moment Q (Stone, IAEA, INDC(NDS)-0833, 2021). A site's number counts its element's sites in the structure's order.", "Spin–orbit coupling is left out, which can move the gradients at and beside Pt. In our tests it moved some heavy elements' by next to nothing, and Bi's in Bi₂Se₃ by over half."], "caution": "Some of these results are doubtful; see the notes after them.", "values": {"sites": {"Pd1": {"Vzz_1e21_V_per_m2": -2.01, "asymmetry": 0.92, "isotope": "105Pd", "quadrupole_coupling_size_MHz": 32.1, "highest_NQR_line_MHz": 8.61}, "Pd2": {"Vzz_1e21_V_per_m2": -3.39, "asymmetry": 0.05, "isotope": "105Pd", "quadrupole_coupling_size_MHz": 54.0, "highest_NQR_line_MHz": 16.2}, "Pt1": {"Vzz_1e21_V_per_m2": -4.46, "asymmetry": 0.53, "Vzz_axis": "along c"}, "Pt2": {"Vzz_1e21_V_per_m2": 1.13, "asymmetry": 0.41, "Vzz_axis": "along c"}, "Pt3": {"Vzz_1e21_V_per_m2": 0.99, "asymmetry": 0.79, "Vzz_axis": "along its bonds to Pd and Pt"}, "Cu": {"Vzz_1e21_V_per_m2": 0.82, "asymmetry": 0.19, "isotope": "63Cu", "quadrupole_coupling_size_MHz": 4.36, "highest_NQR_line_MHz": 2.19}}}, "structure": {"cell": {"a": 13.996, "b": 3.871, "c": 6.115, "beta": 105.43}, "sites": [["Pd", "4i", 0.1824, 0, 0.8995], ["Pd", "4i", 0.4545, 0, 0.2813], ["Pt", "2a", 0, 0, 0], ["Pt", "4i", 0.2726, 0, 0.3687], ["Pt", "4i", 0.3676, 0, 0.817], ["Cu", "4i", 0.0885, 0, 0.4524]], "relaxed_in": "r²SCAN", "starting_structure": "a calculated one from the Alexandria database"}, "ground_state": {"method": "r²SCAN", "program": "our DFT code", "energy_above_hull_meV_per_atom": 20, "magnetic_order": "none"}, "notes_on_the_results": {"notes": ["At Pt2, a coarser mesh of k-points changes the gradient by 13%.", "At Pt3, a coarser mesh of k-points changes the gradient by 13%.", "By Löwdin's projections in our DFT code, Pt1's d orbitals hold 8.99 electrons, and dxy + dx²−y² − (dxz + dyz)/2 − dz² is −0.16, with z along the axis of Vzz; Pt2's d orbitals hold 8.99 electrons, and dxy + dx²−y² − (dxz + dyz)/2 − dz² is +0.07, with z along the axis of Vzz; Pt3's d orbitals hold 8.98 electrons, and dxy + dx²−y² − (dxz + dyz)/2 − dz² is +0.05, with z along the axis of Vzz. These counts move charge from anions to cations, so they compare only between sites with like neighbours, and to about 0.03 electron. A positive imbalance makes Vzz more positive, but uneven p orbitals, which aren't counted, often outweigh it.", "The gradient at Pd1, Pd2, Pt1, Pt2 and Pt3 is what is left of large parts that cancel. In our repeats of gradients over 0.3 × 10²¹ V/m² that passed our other checks, our DFT code's and VASP's sizes differed by over a quarter at 3 of 36 sites of Pd.", "At Pd1, Pd2 and Cu, a coarser mesh of k-points may change the gradient by up to a quarter, or by 0.04 × 10²¹ V/m² where it is small.", "We haven't compared a gradient at Pt1, Pt2 and Pt3 with measurement, so the known error doesn't cover it.", "Where the asymmetry is near 1, Vzz's sign and axis say little."]}, "run_times": {"this_property": ["Our DFT code, r²SCAN single point with electric field gradients (11 atoms, 1,280 k-points): 36 s on 16 vCPUs (Intel Xeon).", "Our DFT code, r²SCAN single point with electric field gradients on a coarser k-mesh as a check (11 atoms, 600 k-points): 72 s on 4 vCPUs (Intel Xeon).", "Our DFT code, r²SCAN single point (11 atoms, 600 k-points): 24 s on 16 vCPUs (AMD EPYC).", "Together these used 21 vCPU-minutes."]}}